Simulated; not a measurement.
{"formula": "Sr2CrMoO6", "space_group": "C2/m", "property": "effective masses", "method": {"name": "r²SCAN+U without spin–orbit coupling or phonons, as the bare bands' conductivity masses, averaged over each edge's carriers at 300 K", "program": "The DFT code and BoltzTraP2 26.3.1", "known_error": "We have no test on magnets or on bands as narrow as its electrons', whose masses depend strongly on the functional and the U, and whose real carriers often hop as small polarons."}, "notes": ["A carrier's mass is the harmonic mean over directions.", "The distance to the next band is the least at one k-point, among the states within 0.1 eV of the edge.", "The moments are held in their order, which a real crystal may have lost at 300 K. Another order, even of nearly the same energy, can halve or double a heavy mass.", "Values are capped at 50 mₑ. A heavier mass is only rough, and the interpolation's noise can make it far too light.", "These masses can depend strongly on the U, and with the same U two codes differed by a quarter in one of our tests. Real carriers in such a crystal may hop as small polarons, which are left out.", "The remaining notes are on the crystal's structure and ground state.", "The gap in r²SCAN+U may be too narrow, but a U on Mo or W can also open a gap in a crystal that is really a metal.", "r²SCAN+U can choose the wrong magnetic order, or give one to a crystal that really has none.", "With a U, an order of the d orbitals can distort a crystal far more than it really does."], "structure": {"cell": {"a": 9.513, "b": 5.594, "c": 5.609, "beta": 126.12}, "sites": [["Sr", "4i", 0.2502, 0, 0.7525], ["Cr", "2a", 0, 0, 0], ["Mo", "2d", 0, 0.5, 0.5], ["O", "4i", 0.2542, 0, 0.289], ["O", "8j", 0.0187, 0.2486, 0.7704]], "relaxed_in": "r²SCAN+U (U = 1 eV on Cr and 2.7 eV on Mo)", "starting_structure": "a calculated one from the Open Quantum Materials Database"}, "values": {"electron_mass_mₑ": 3.4, "electron_masses_by_direction_mₑ": {"at 10° from the normal to the bc plane": 2.8, "at 10° from c": 3.6, "along b": 3.8}, "electron_density_of_states_mass_mₑ": 3.9, "effective_density_of_conduction_states_at_300_K_per_cm3": 1.9e+20, "distance_to_the_next_conduction_band_of_its_spin_eV": 0.0, "hole_mass_mₑ": 1.7, "hole_masses_by_direction_mₑ": {"along b": 1.1, "along c": 1.2, "normal to the bc plane": "over 50"}, "hole_density_of_states_mass_mₑ": 3.2, "effective_density_of_valence_states_at_300_K_per_cm3": 1.4e+20, "distance_to_the_next_valence_band_of_its_spin_eV": 0.9}, "ground_state": {"method": "r²SCAN+U", "program": "dft", "energy_above_hull_meV_per_atom": 0, "magnetic_order": "antiferromagnetic"}, "notes_on_the_results": {"notes": ["Holes: 1.10 mₑ along b, 1.22 along c and 480 normal to the bc plane, with a harmonic mean of 1.74. Their density-of-states mass, with all bands and valleys, is 3.15 mₑ. At the edge's own wavevector, the next band of its spin lies 0.94 eV lower. Among the states within 0.1 eV of the edge, that vertical distance falls to about 0.90 eV.", "The magnetic cell is twice as large as the crystal's primitive cell. That folds the bands, so the next band can be the same one, brought from another wavevector.", "The remaining notes are on the crystal's structure and ground state.", "The crystal's relaxation began in space group Fm-3m with 10 atoms in the primitive cell, and didn't keep that symmetry."]}, "run_times": {"this_property": ["r²SCAN+U single point with band energies, 5 runs (20 atoms, 150 k-points, spin-polarised): from 39 s (bands at 67 k-points) to 2.0 min (bands at 320 k-points) on 16 vCPUs (AMD EPYC), summing to 7.8 min.", "BoltzTraP2, band interpolation and Boltzmann transport (20 atoms, 6 bands, 578 irreducible k-points): 6 s on 4 vCPUs (Intel Xeon).", "Together these used 2.1 vCPU-hours."]}}